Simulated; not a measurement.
{"compound": "Ga2(C7H13N2)2(Me)4", "formula": "C18H38Ga2N4", "g_per_mol": 450.0, "ligands_with_charges_guessed_from_their_bond_lengths": {"C7H13N2": "CC(C)[N-]C1=NCCC1, bound by 2 N to 2 metal atoms in the start", "Me": "[CH3-], bound by 1 C in the start"}, "crystal": "This packing is hypothetical. The start is the measured structure of Al2(C7H13N2)2(Me)4 (at 120 K, Wasslen et al., 2010, doi:10.1039/c0dt00267d; COD 7026205), with its Al replaced by Ga. A real crystal of the compound, if there is one, may pack or join in another way, which would probably make it less volatile. As it's used here, it's in P2_1/c and is made of molecules, with 2 C18H38Ga2N4 in a primitive cell.", "method": "Plane-wave PAW DFT in VASP 6.6.1, at 520 eV, without spin–orbit coupling. rev-vdW-DF2 relaxed the crystal, with its cell and in its starting symmetry unless a mode at Γ proved clearly unstable, and the free molecule. r²SCAN-D4, r²SCAN+rVV10 and, in all but the dearest crystals, PBE0-D4 are single points on those structures. The compound is taken to stay this crystal and to evaporate whole: melting, other crystal forms, the loss of a ligand and decomposition weren't calculated, so a value doesn't show that it can be sublimed. Each molecule is in a cube that keeps it over 9 Å from its images, with a dipole correction. The crystal's k-mesh is 2×2×1 for its energies, in a primitive cell of 7.9×8.4×16.0 Å, and repeats over at least 10.5 Å for its relaxation. PBE0's exact exchange is cut off at 7 Å in both phases. No other size of molecule was tried in the vapour. Every method shares rev-vdW-DF2's harmonic vibrations. The crystal has no thermal expansion or disorder, which overstates the entropy of sublimation and the pressure. The gas is ideal, with one conformer and any mirror image. Above its melting point the real pressure is the liquid's, which is lower. The vibrations come from finite differences, of 0.007 Å in the gas and 0.015 Å in the crystal, in a cell of 248 atoms at one k-point, with Phonopy and no dipole–dipole correction. Imaginary modes count as real, and none as under 8 cm⁻¹. By our own approximation, each group that can turn has a weak further spring, so that its entropy tends to a free rotor's and doesn't grow without limit.", "known_errors": ["In a check against measurements, rev-vdW-DF2 met our marks for enthalpies and temperatures, but missed our mark for changes between like compounds. They're mostly halides, carbonyls, cyclopentadienyls and β-diketonates, with no amide or alkoxide. Some vibrations, single points and gases' shapes were redone after its first scores.", "On 69 measured crystals the enthalpy's mean error was 13% in rev-vdW-DF2, 13% in r²SCAN-D4, 19% in r²SCAN+rVV10 and 11% in PBE0-D4, with biases of +8%, +3%, +17% and +3%. Part of that is the measurements', as two of one compound differ by 13% on average, in the 39 that have several. In rev-vdW-DF2 the change between 92 like pairs was off by 14 kJ/mol (81% of its mean size), with the right sign in 40 of the 53 changes of 10 kJ/mol or more.", "On 29, the kelvins at which a measured pressure is reached were off by 8%, 12%, 8% and 12%, in that order of methods, and the pressures by a mean 1.0, 1.6, 1.0 and 1.7 powers of ten. For the 16 metal-organics, hypothetical packings included, log10 of the calculated pressure over the measured one averaged +1.2, +1.9, +0.1 and +2.4, and 9 M(acac)3's entropies of sublimation were 12 to 20% too high, which r²SCAN+rVV10's high enthalpies offset.", "Hypothetical packings were off by 24% in 25 enthalpies and 15% in 6 temperatures, in rev-vdW-DF2. The worst temperature, ZrBr4's, was off by -44%.", "A second DFT program, our DFT code, repeated 44 early crystals' static energies on the same structures. It differed by a mean 1.5% in r²SCAN+rVV10, but was always lower in rev-vdW-DF2: by 4 to 7% for compounds with carbon, and by up to 18% for halides.", "In small crystals, 680 eV (six tested) or finer grids (five) moved the static energies by 0.6% at most. Another 3 Å on the least vacuum and the mesh's least repeat (eleven) moved them by up to 0.3%, or 2% in SbI3. A larger cell for the vibrations moved six crystals' entropies by up to 1.6%, and their lowest optical modes by up to 7%, but in 39 whose first cell had forces of over 0.04 eV/Å it moved the entropy by up to 6%, and in 17 of those a low mode by 10 to 58%. ", "For a random 30 early molecules of over 35 atoms, a longer search of the gas's shapes, from another seed, gained at most 0.6 kJ/mol (0.3% of the static energy). "], "spin": {"net_unpaired_electrons": "0", "about": "No other spin of the crystal's own molecule was calculated. The monomer's spin was chosen separately."}, "sublimation": [{"change": "Ga2(C7H13N2)2(Me)4, crystal → Ga2(C7H13N2)2(Me)4, gas", "static_energy_kJ_per_mol": {"rev-vdW-DF2": 139.4, "r²SCAN-D4": 130.9, "r²SCAN+rVV10": 147.0, "PBE0-D4": 125.8, "range": "21.2 kJ/mol, 16% of their mean size"}, "enthalpy_at_298_K_kJ_per_mol": {"rev-vdW-DF2": 133.8, "r²SCAN-D4": 125.3, "r²SCAN+rVV10": 141.4, "PBE0-D4": 120.3, "range": "21.1 kJ/mol, 16% of their mean size"}, "entropy_at_298_K_and_1_bar_J_per_mol_K": 252, "zero_point_change_kJ_per_mol": -4.5}, {"change": "1/2 Ga2(C7H13N2)2(Me)4, crystal → GaC9H19N2 (the monomer), gas", "static_energy_kJ_per_mol": {"rev-vdW-DF2": 118.0, "r²SCAN-D4": 118.2, "r²SCAN+rVV10": 128.4, "PBE0-D4": 117.4, "range": "11.0 kJ/mol, 9% of their mean size"}, "enthalpy_at_298_K_kJ_per_mol": {"rev-vdW-DF2": 111.2, "r²SCAN-D4": 111.4, "r²SCAN+rVV10": 121.6, "PBE0-D4": 110.6, "range": "11.0 kJ/mol, 10% of their mean size"}, "entropy_at_298_K_and_1_bar_J_per_mol_K": 263, "zero_point_change_kJ_per_mol": -8.3}], "vapour_pressure_over_the_crystal": {"°C": [25, 75, 125], "log10_Pa": {"r²SCAN+rVV10": [-2.6, 0.5, 2.7], "PBE0-D4": [-0.7, 2.1, 4.2]}, "K_at_which_it_is_133_Pa_(1_Torr)": {"rev-vdW-DF2": 350, "r²SCAN-D4": 351, "r²SCAN+rVV10": 383, "PBE0-D4": 348, "range": "35 K, 10% of their mean size"}, "share_of_the_molecules_there": {"Ga2(C7H13N2)2(Me)4": {"rev-vdW-DF2": 0.00011, "r²SCAN-D4": 0.0022, "r²SCAN+rVV10": 0.00052, "PBE0-D4": 0.0093}, "GaC9H19N2 (the monomer)": {"rev-vdW-DF2": 1.0, "r²SCAN-D4": 1.0, "r²SCAN+rVV10": 1.0, "PBE0-D4": 0.99}}}, "parts_of_the_first_static_energy_kJ_per_mol": {"parting_the_rigid_molecules_in_rev-vdW-DF2": 144.5, "their_relaxing_in_the_gas_in_rev-vdW-DF2": -5.1, "the_D4_term_of_r²SCAN-D4": 87.9, "the_D4_term_of_PBE0-D4": 138.9}, "in_rev-vdW-DF2": {"mean_bonds_Å": {"relaxed_crystal": {"Ga–N": 2.007, "Ga–C": 1.996}, "gas": {"Ga–N": 2.018, "Ga–C": 1.989}}, "crystal": {"density_g_per_cm3": 1.406, "short_contacts_between_molecules_Å": {"C···H": 2.83, "H···H": 2.34, "C···C": 3.63, "Ga···C": 4.33}, "lowest_optical_modes_at_Γ_cm-1": "32 33 39 40 51 52 53 55 61 63 68 78", "space_group": "P2_1/c", "hall_symbol": "-P 2ybc", "cell_Å_and_degrees": [7.947, 8.364, 17.661, 90.0, 115.101, 90.0], "fractional_sites": "Ga 0.2262 0.9052 0.5576; N 0.2131 0.1438 0.5454; N 0.0250 0.8328 0.5902; C 0.1357 0.2142 0.4705; C 0.1536 0.9243 0.7367; C 0.1827 0.6336 0.7052; C 0.2532 0.3538 0.4658; C 0.3687 0.2416 0.6037; C 0.3520 0.4016 0.5582; C 0.0638 0.7848 0.6768; C 0.1875 0.8110 0.4478; C 0.4816 0.8629 0.6462; H 0.0689 0.0332 0.7153; H 0.1674 0.8936 0.7998; H 0.2932 0.9506 0.7410; H 0.1171 0.5313 0.6637; H 0.2026 0.6004 0.7687; H 0.3206 0.6531 0.7064; H 0.3533 0.3097 0.4423; H 0.1722 0.4508 0.4246; H 0.5028 0.1828 0.6170; H 0.3587 0.2550 0.6639; H 0.2637 0.4855 0.5734; H 0.4876 0.4591 0.5750; H 0.9288 0.7607 0.6788; H 0.0456 0.7663 0.4112; H 0.2868 0.7120 0.4589; H 0.2171 0.9020 0.4099; H 0.5152 0.9159 0.7079; H 0.5813 0.9119 0.6237; H 0.5070 0.7331 0.6546"}, "gas": {"Ga2(C7H13N2)2(Me)4": {"search": "The learned potential OrbMol-v2 relaxed 24 shaken starts, with any groups turned, and no other isomer tried. DFT relaxed the shape that it has in the crystal's start, and the potential's lowest. They ended within 0.3 kJ/mol.", "ligand_atoms_at_bonding_distance": "Ga has 2 C and 2 N (×2)", "dipole_D": 0.0, "symmetry_within_0.3_Å": {"symmetry_number": 1}, "lowest_modes_cm-1": "8 27 37 69 69 76 86 92 95 104 117 122", "structure_Å": "Ga -0.119 -1.282 -1.318; Ga 0.119 1.282 1.318; N -1.195 0.410 -1.477; N 1.195 -0.410 1.477; N 1.771 -0.818 -0.764; N -1.771 0.818 0.764; C -2.039 0.845 -0.539; C 2.039 -0.845 0.539; C 2.770 0.123 -2.804; C 3.130 -2.325 -2.252; C -2.770 -0.123 2.804; C -3.130 2.325 2.252; C -3.305 1.410 -1.173; C 3.305 -1.410 1.173; C -1.667 0.819 -2.813; C 1.667 -0.819 2.813; C -2.771 1.850 -2.541; C 2.771 -1.850 2.541; C 2.922 -0.915 -1.689; C -2.922 0.915 1.689; C -0.898 -2.429 0.100; C -0.216 -2.060 -3.153; C 0.898 2.429 -0.100; C 0.216 2.060 3.153; H 2.706 1.137 -2.384; H 3.633 0.079 -3.488; H 1.860 -0.065 -3.392; H 3.174 -3.074 -1.446; H 4.076 -2.372 -2.815; H 2.316 -2.606 -2.933; H -2.706 -1.137 2.384; H -3.633 -0.079 3.488; H -1.860 0.065 3.392; H -3.174 3.074 1.446; H -4.076 2.372 2.815; H -2.316 2.606 2.933; H -4.052 0.602 -1.279; H -3.764 2.221 -0.592; H 4.052 -0.602 1.279; H 3.764 -2.221 0.592; H -2.060 -0.053 -3.368; H -0.832 1.231 -3.405; H 2.060 0.053 3.368; H 0.832 -1.231 3.405; H -2.333 2.858 -2.458; H -3.539 1.873 -3.327; H 2.333 -2.858 2.458; H 3.539 -1.873 3.327; H 3.829 -0.642 -1.122; H -3.829 0.642 1.122; H -0.893 -1.962 1.092; H -0.329 -3.372 0.155; H -1.937 -2.684 -0.165; H 0.246 -1.471 -3.958; H -1.282 -2.191 -3.404; H 0.234 -3.065 -3.160; H 0.893 1.962 -1.092; H 0.329 3.372 -0.155; H 1.937 2.684 0.165; H -0.234 3.065 3.160; H -0.246 1.471 3.958; H 1.282 2.191 3.404"}, "GaC9H19N2 (the monomer)": {"search": "The learned potential OrbMol-v2 relaxed 40 shaken starts, with its groups turned and its ligands swung about the metal. DFT relaxed the shape that it has in the crystal's start, and the potential's lowest. The second ended lower, by 50.7 kJ/mol. A longer search with the potential, from another seed, then proposed a form. DFT relaxed that, which gained under 0.3 kJ/mol, if anything.", "net_unpaired_electrons": 0, "ligand_atoms_at_bonding_distance": "Ga has 2 C and 2 N", "dipole_D": 2.61, "symmetry_within_0.3_Å": {"symmetry_number": 1, "is_chiral": true}, "lowest_modes_cm-1": "27 44 55 84 86 101 112 127 137 156 171 177", "structure_Å": "Ga -1.264 0.102 -0.325; N 0.781 0.292 -0.436; N -0.237 -0.920 1.138; C 0.916 -0.502 0.616; C -2.119 1.728 0.385; C -1.932 -1.124 -1.714; C 1.625 1.119 -2.560; C 2.022 2.415 -0.427; C 2.121 -1.106 1.300; C -0.005 -1.961 2.130; C 1.471 -1.746 2.546; C 1.872 1.023 -1.055; H -3.109 1.501 0.808; H -2.258 2.475 -0.412; H -1.495 2.171 1.174; H -1.206 -1.929 -1.894; H -2.100 -0.588 -2.661; H -2.888 -1.577 -1.411; H 1.541 0.118 -3.008; H 2.439 1.663 -3.061; H 0.683 1.659 -2.753; H 2.211 2.338 0.655; H 2.853 2.972 -0.887; H 1.094 2.993 -0.568; H 2.577 -1.859 0.632; H 2.901 -0.367 1.538; H -0.152 -2.969 1.691; H -0.699 -1.870 2.980; H 1.513 -1.037 3.386; H 1.966 -2.676 2.861; H 2.816 0.463 -0.892"}}}, "run_times": ["r²SCAN single point on a molecule, to choose its spin, in VASP, 2 runs (31 to 62 atoms): 48 to 80 s each on 16 vCPUs (AMD EPYC).", "rev-vdW-DF2 relaxation of a crystal and its cell in VASP (124 atoms): 626 s on 16 vCPUs (AMD EPYC).", "rev-vdW-DF2 force constants of a crystal by finite differences in VASP, 6 runs (248 atoms): 2,390 to 2,687 s each on 32 vCPUs (AMD EPYC, Intel Xeon).", "phonons and free energies from the force constants, in Phonopy (124 atoms): 4 s on 4 vCPUs (AMD EPYC).", "single points on a crystal, up to r²SCAN+rVV10, in VASP (124 atoms): 217 s on 16 vCPUs (Intel Xeon).", "single points on a crystal, up to PBE0, in VASP (124 atoms): 986 s on 16 vCPUs (AMD EPYC).", "rev-vdW-DF2 single point on a molecule in its crystal's shape, in VASP (62 atoms): 105 s on 16 vCPUs (Intel Xeon).", "a search of a molecule's shapes, with the learned potential OrbMol-v2, 3 runs (31 to 62 atoms): 70 to 161 s each on 8 vCPUs (Intel Xeon).", "rev-vdW-DF2 relaxation of a molecule in VASP, 5 runs (31 to 62 atoms): 452 to 1,033 s each on 16 vCPUs (AMD EPYC).", "rev-vdW-DF2 force constants of a molecule by finite differences in VASP, 10 runs (31 to 62 atoms): 1,414 to 2,787 s each on 16 vCPUs (AMD EPYC, Intel Xeon).", "single points on a molecule, up to r²SCAN+rVV10, in VASP, 2 runs (31 to 62 atoms): 326 to 1,671 s each on 16 vCPUs (AMD EPYC, Intel Xeon).", "single points on a molecule, up to PBE0, in VASP, 2 runs (31 to 62 atoms): 206 to 381 s each on 16 vCPUs (AMD EPYC)."]}